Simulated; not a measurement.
{"formula": "Sr3Ir4Ga2", "space_group": "C2/m", "property": "Bader charges", "method": {"name": "r²SCAN, with Bader's analysis of the density", "program": "our DFT code", "known_error": "In our tests on over 100 crystals, our DFT code's and VASP's mean charges of an element differed by 0.01 e in the median, and by about 0.3 e at most, in perchlorates, where our DFT code's match a calculation with all the electrons."}, "notes": ["Sites are numbered by element in the order of the structure's list, and are given only where an element's atoms differ by 0.05 e or more.", "A Bader charge is not an oxidation state: in a salt it's usually smaller, and in an alloy it also counts how the atoms share the space.", "Our own script averages the atoms' charges, and gives any maximum of the density on a bond between two like atoms of a non-metal or metalloid to those atoms.", "Electrons between the atoms, as in an electride, count as an atom's unless the density has a maximum there.", "The values leave out spin–orbit coupling."], "values": {"mean_charges_e": {"Sr": 1.35, "Ir": -1.13, "Ga": 0.23}, "charges_of_unlike_sites_e": {"Sr1": 1.39, "Sr2": 1.33, "Ir1": -1.29, "Ir2": -0.96}, "mean_basin_volumes_Å3": {"Sr": 19.7, "Ir": 27.1, "Ga": 18.4}}, "structure": {"cell": {"a": 11.288, "b": 4.283, "c": 8.642, "beta": 101.94}, "sites": [["Sr", "2a", 0, 0, 0], ["Sr", "4i", 0.3685, 0, 0.627], ["Ir", "4i", 0.0779, 0, 0.6279], ["Ir", "4i", 0.2455, 0, 0.9262], ["Ga", "4i", 0.3386, 0, 0.2328]], "relaxed_in": "r²SCAN", "starting_structure": "a calculated one from the Alexandria database"}, "ground_state": {"method": "r²SCAN", "program": "our DFT code", "energy_above_hull_meV_per_atom": 58, "magnetic_order": "none"}, "run_times": {"this_property": ["Our DFT code, r²SCAN single point with Bader charges (9 atoms, 480 k-points): 15 s on 16 vCPUs (AMD EPYC)."]}}